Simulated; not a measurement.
{"formula": "Zr3(AsO4)4(O2)2", "space_group": "P-1", "property": "band gap and magnetic moments under pressure", "method": {"name": "r²SCAN, from cells of slightly less and more volume with the shape and atoms relaxed, at 0 K", "program": "dft", "known_error": "In our tests of r²SCAN on nine mostly stiff crystals without moments, the gap's dE/d ln V was on average 1.0 eV from the measured one and its dE/dP 7 meV per GPa, though a soft crystal's error per GPa can be many times that, and those tests say nothing of a magnet's slopes."}, "notes": ["The remaining notes are on the crystal's structure and ground state.", "Where the moments lie on non-metals, the gap in r²SCAN can be far narrower than a hybrid functional's.", "r²SCAN can choose the wrong magnetic order, or give one to a crystal that really has none."], "structure": {"cell": {"a": 5.564, "b": 8.879, "c": 9.444, "alpha": 111.51, "beta": 90.56, "gamma": 90.64}, "sites": [["Zr", "1a", 0, 0, 0], ["Zr", "2i", 0.2748, 0.7251, 0.4235], ["As", "2i", 0.2065, 0.3115, 0.3444], ["As", "2i", 0.2393, 0.1339, 0.7073], ["O", "2i", 0.0236, 0.2626, 0.704], ["O", "2i", 0.0712, 0.6738, 0.5866], ["O", "2i", 0.182, 0.0812, 0.8601], ["O", "2i", 0.1955, 0.1546, 0.1732], ["O", "2i", 0.2363, 0.9674, 0.5506], ["O", "2i", 0.2647, 0.6471, 0.9335], ["O", "2i", 0.2856, 0.79, 0.96], ["O", "2i", 0.2869, 0.4754, 0.3074], ["O", "2i", 0.4101, 0.2716, 0.4557], ["O", "2i", 0.4905, 0.7742, 0.2637]], "relaxed_in": "r²SCAN", "starting_structure": "a calculated one from the Alexandria database"}, "values": {"gap_slope_with_pressure_meV_per_GPa": null, "gap_slope_with_log_volume_eV": null, "least_direct_gap_slope_with_log_volume_eV": null, "log_moment_slope_with_log_volume": null, "hydrostatic_bulk_modulus_GPa": null}, "ground_state": {"method": "r²SCAN", "program": "dft", "energy_above_hull_meV_per_atom": 74, "band_gap_eV": 1.64, "magnetic_order": "antiferromagnetic"}, "notes_on_the_results": {"notes": ["Under pressure the structure rearranges, with atoms moving by up to 0.14 Å, so the numbers that follow may be far off, and don't count as results. With 2% less and more volume (steps of 0.02 in ln V), and the shape and atoms relaxed, in the same magnetic order, the pressure changes by +0.50 and −0.63 GPa, which is a bulk modulus of 28.3 GPa. Each 1% of volume changes a by 0.18%, b by 0.34% and c by 0.28%, and the angles too. The r²SCAN gap changes by +38 meV when squeezed and by −43 meV when stretched, so dE/d ln V is −2.02 eV and dE/dP is 71.3 meV per GPa. The gap stays direct, so the least direct gap has nearly the same slope. The integral of the spin density's size, which is 0.15 μB per atom, changes by −0.03% when squeezed and by −0.01% when stretched, so d ln m/d ln V is 0.01."]}, "run_times": {"this_property": ["r²SCAN relaxation in a fixed cell, 11 runs (27 atoms, 96 k-points, spin-polarised): from 5.9 min (7 steps) to 12 min (10 steps) on 16 vCPUs (Intel Xeon), summing to 92 min.", "r²SCAN single point with band energies, 3 runs (27 atoms, 96 k-points, spin-polarised): from 44 s to 2.1 min (both of those: bands at 52 k-points) on 16 vCPUs, summing to 4.5 min.", "Together these used 26 vCPU-hours."]}}